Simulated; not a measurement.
{"formula": "C14H11KO4", "space_group": "C2/c", "property": "relaxed structure and formation energy", "method": {"name": "r²SCAN+rVV10", "program": "dft", "known_error": "On molecular and organic crystals with hydrogen in our tests, none with a Hubbard U, it put 14 formation energies 0.1 eV per atom below their measured enthalpies, and made volumes 5% too small, on average. Its competing phases and elements may have used one too. Put on one zero, their energies agreed within 0.13 meV per atom in nine of ten, but about one magnetic run in fifty ended in another state."}, "notes": ["The hull is built from a list of measured and predicted phases of these elements, in the same method. Most of those were relaxed by a learned potential and then loosely by DFT, which in a few left the potential's cell as it was.", "The formation energy leaves out zero-point energy, which matters with so much hydrogen.", "An organic compound can lie far above the hull and still keep, since its bonds change only over high barriers.", "The groups are judged by their atoms' distances, and leave out bonds to metals.", "A label such as H1 counts that element's sites, in the structure's order.", "The formation energy is relative to bcc K, H₂ molecules, graphite and O₂ molecules.", "Our list of phases has no other structure of this formula, so none was compared.", "The gap in r²SCAN+rVV10 is typically 20 to 30% too narrow, by our tests."], "structure": {"cell": {"a": 29.239, "b": 3.704, "c": 11.018, "beta": 96.48}, "sites": [["K", "4e", 0, 0.3243, 0.25], ["H", "4a", 0, 0, 0], ["H", "8f", 0.104, -0.0127, 0.2157], ["H", "8f", 0.1348, 0.4371, 0.8763], ["H", "8f", 0.1847, 0.0765, 0.3029], ["H", "8f", 0.2163, 0.4688, 0.464], ["H", "8f", 0.2411, 0.3464, 0.1772], ["C", "8f", 0.0667, 0.1448, 0.9835], ["C", "8f", 0.1147, 0.2063, 0.0401], ["C", "8f", 0.1285, 0.1076, 0.1609], ["C", "8f", 0.1464, 0.3594, 0.9696], ["C", "8f", 0.174, 0.158, 0.2095], ["C", "8f", 0.1917, 0.4108, 0.0187], ["C", "8f", 0.2056, 0.3086, 0.1387], ["O", "8f", 0.0379, 0.0268, 0.0556], ["O", "8f", 0.0557, 0.2024, 0.8729]], "relaxed_in": "r²SCAN+rVV10", "before_relaxation": {"source": "a measured one from the Crystallography Open Database", "space_group": "C2/c", "cell": {"a": 29.585, "b": 3.821, "c": 11.156, "beta": 97.33}, "sites": [["K", "4e", 0, 0.3236, 0.25], ["H", "4a", 0, 0, 0], ["H", "8f", 0.1076, 0.008, 0.201], ["H", "8f", 0.1355, 0.425, 0.888], ["H", "8f", 0.1824, 0.088, 0.29], ["H", "8f", 0.2114, 0.495, 0.471], ["H", "8f", 0.2354, 0.332, 0.168], ["C", "8f", 0.066, 0.1546, 0.9824], ["C", "8f", 0.114, 0.2116, 0.0383], ["C", "8f", 0.1285, 0.1122, 0.1571], ["C", "8f", 0.1451, 0.3607, 0.9695], ["C", "8f", 0.1735, 0.1595, 0.2054], ["C", "8f", 0.19, 0.4084, 0.0183], ["C", "8f", 0.2042, 0.3063, 0.1364], ["O", "8f", 0.0379, 0.049, 0.0547], ["O", "8f", 0.0547, 0.2, 0.8734]]}}, "values": {"formation_energy_eV_per_atom": -0.385, "energy_above_hull_meV_per_atom": 145, "cohesive_energy_eV_per_atom": 5.25, "band_gap_eV": 3.7, "gap_is_direct": false, "least_direct_gap_eV": 3.94, "density_g_per_cm3": 1.58, "volume_Å3_per_atom": 9.88, "magnetic_order": "none", "covalent_groups_of_non_metals_per_formula_unit": {"C7H6O2": 1, "C7H5O2": 1}, "dimensions_of_bonding": 2, "is_polar": false, "nearest_neighbours_Å": {"H–C": 1.08, "H–O": 1.21, "C–O": 1.24, "C–C": 1.39, "K–O": 2.66}, "neighbours": {"K": "6 O (2 at 2.66, 2 at 2.75 and 2 at 2.79 Å)", "H1": "2 O at 1.21 Å (180° apart)", "H2, H3, H4, H5 and H6": "1 C at 1.08 Å", "C1": "2 O at 1.24 and 1.30 Å (123° apart) and 1 C at 1.49 Å", "C2": "3 C (2 at 1.40 and 1 at 1.49 Å)", "C3, C4, C5, C6 and C7": "1 H at 1.08 Å and 2 C at 1.39 to 1.40 Å (C–C–C 120°)", "O1": "1 H at 1.21 Å, 1 C at 1.30 Å and 1 K at 2.75 Å", "O2": "1 C at 1.24 Å and 2 K at 2.66 and 2.79 Å"}, "shortest_distances_of_other_pairs_Å": {"K–K": 3.7}, "lowest_mixture_of_other_formulas": [{"formula": "C", "share_of_atoms": 0.4}, {"formula": "CH4", "space_group": "I-43m", "share_of_atoms": 0.25, "formation_energy_eV_per_atom": -0.258, "structure_is_from": "the Materials Project"}, {"formula": "H2O", "space_group": "R-3", "share_of_atoms": 0.175, "formation_energy_eV_per_atom": -1.067, "structure_is_from": "the Materials Project"}, {"formula": "K4(CO3)2·3H2O", "space_group": "C2/c", "share_of_atoms": 0.175, "formation_energy_eV_per_atom": -1.595, "structure_is_from": "the Materials Project"}], "energy_above_that_mixture_meV_per_atom": 145}, "measured": ["Measured at 173 K: a = 29.585 Å, b = 3.821 Å, c = 11.156 Å and β = 97.33° (Perumalla and Sun, CrystEngComm, 2013; COD 7209997). The relaxed volume is 5.2% smaller. In the measured cell, the relaxed fractional coordinates put every atom but H within 0.09 Å of its measured place, and every H within 0.23 Å. A measured place of H is often rough, above all where it was found with X-rays, which hardly see H and put it too near the atom that it is bonded to."], "notes_on_the_results": {"notes": ["DFT reaches this structure both by itself and after a learned potential has taken the relaxation's first steps. No distortion of lower symmetry was looked for, except any that an order of spins or orbitals brings, so the crystal may be unstable against one.", "Its volume ends 5% smaller than in the measured structure from which it began. The calculation leaves out thermal and zero-point expansion.", "The strongest bonds, judged by their lengths, form layers, and the shortest contact between those is H–H at 2.32 Å. Between atoms other than H it is C–C at 3.68 Å.", "No moments survive from a start with parallel spins.", "The band gap is indirect, from Γ to the zone-boundary point k = (0.5, 0.5, 0). The least direct gap lies at Γ. Here k is in the reciprocal axes of the conventional cell."]}, "run_times": {"relaxation_and_ground_state": ["The learned potential PET-MAD, first guess at the structure, which DFT may not use (60 atoms): 30 s on 4 vCPUs (AMD EPYC).", "r²SCAN+rVV10 single point, 2 runs (60 atoms, 20 k-points, spin-polarised): 15 to 16 s each on 16 vCPUs (AMD EPYC).", "r²SCAN+rVV10 relaxation, 4 runs (60 atoms): from 14 s (10 k-points, 10 steps) to 32 s (20 k-points, 12 steps) on 16 vCPUs (AMD EPYC), summing to 82 s.", "r²SCAN+rVV10 single point with band energies, 2 runs (60 atoms, 24 k-points): 14 s (bands at 21 k-points) and 18 s (bands at 61 k-points) on 16 vCPUs (AMD EPYC).", "Together these used 41 vCPU-minutes."]}}